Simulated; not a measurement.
{"formula": "SrCu4Al8", "space_group": "I4/mmm", "property": "Bader charges", "method": {"name": "r²SCAN, with Bader's analysis of the density", "program": "our DFT code", "known_error": "In our tests on over 100 crystals, our DFT code's and VASP's mean charges of an element differed by 0.01 e in the median, and by about 0.3 e at most, in perchlorates, where our DFT code's match a calculation with all the electrons."}, "notes": ["Sites are numbered by element in the order of the structure's list, and are given only where an element's atoms differ by 0.05 e or more.", "A Bader charge is not an oxidation state: in a salt it's usually smaller, and in an alloy it also counts how the atoms share the space.", "Our own script averages the atoms' charges, and gives any maximum of the density on a bond between two like atoms of a non-metal or metalloid to those atoms.", "Electrons between the atoms, as in an electride, count as an atom's unless the density has a maximum there."], "values": {"mean_charges_e": {"Sr": 1.18, "Cu": -1.29, "Al": 0.5}, "charges_of_unlike_sites_e": {"Al1": 0.44, "Al2": 0.56}, "mean_basin_volumes_Å3": {"Sr": 16.9, "Cu": 18.3, "Al": 13.9}}, "structure": {"cell": {"a": 8.864, "c": 5.132}, "sites": [["Sr", "2a", 0, 0, 0], ["Cu", "8f", 0.25, 0.25, 0.25], ["Al", "8i", 0.35, 0, 0], ["Al", "8j", 0.2764, 0.5, 0]], "relaxed_in": "r²SCAN", "starting_structure": "a calculated one, made by putting other elements into a structure from the Materials Project or the Crystallography Open Database and relaxing it with the learned potential PET-OMat"}, "ground_state": {"method": "r²SCAN", "program": "our DFT code", "energy_above_hull_meV_per_atom": 31, "magnetic_order": "none"}, "run_times": {"this_property": ["Our DFT code, r²SCAN single point with Bader charges (13 atoms, 500 k-points): 35 s on 4 vCPUs (AMD EPYC)."]}}